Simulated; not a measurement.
{"defect": "interstitial H", "place": "0.3 Å into the amorphous Al₂O₃ from interface 2, amorphous ZrO₂ over amorphous Al₂O₃", "stack": "amorphous ZrO₂ on amorphous Al₂O₃", "series": ["interstitial H in a stack of amorphous ZrO₂ on amorphous Al₂O₃, by its depth at interface 2, amorphous ZrO₂ over amorphous Al₂O₃"], "model": "The clean cell has 250 atoms and is 11.0 × 11.0 Å in the plane. It repeats 12 Å of amorphous ZrO₂ and 11 Å of amorphous Al₂O₃, with no vacuum. The periodic stack has 12 Å of amorphous ZrO₂ and 11 Å of amorphous Al₂O₃, with two abrupt interfaces and no hydrogen. Both glasses were melted and quenched together, with walls to keep their cations from mixing, on the learned potential NEP89, and then annealed on the learned potential PET-MAD, while a restraint kept the layers from polarising along the normal. This one was chosen from 8 that r²SCAN relaxed, by their energies, gaps, built-in fields and odd coordinations. It was made with Hf, of which Zr then replaced all. r²SCAN aged it by keeping whichever of 294 local disturbances lowered it, and relaxed its atoms and its period at a fixed area. The glass rearranged a little on that replacement, with atoms moving by up to 1.3 Å. It is one model of many possible local structures.", "method": "Plane-wave PAW DFT in our DFT code, with waves that fade out about a cutoff of 510 eV and end at 561, the one k-point (¼, ¼, ¼) and 0.01 eV of Gaussian smearing. The meta-GGA r²SCAN and the screened hybrid HSE06 each relaxed all the atoms, at a fixed lattice. The learned potential PET-MAD, which knows no charge, relaxed 70 starts near this site and proposed 32 forms. Rough neutral single points, and then the relaxed states' orbitals, suggested which charges could be stable with the Fermi level between about 0.0 and 5.8 eV on HSE06's scale below. No charge past ±4 was tried, nor past ±2 in a cell that differs from the clean one only by an O atom or an added H. r²SCAN relaxed the likeliest forms, and some that were built by rule, with the charge +2, +1, 0 or −1. In each charge that it held, it also relaxed any new form among the lowest two that another learned potential found from those forms and 32 or more distortions. That search had two rounds, whose starts and forms are counted together, repeats included. The second had more and other distortions, and handed up to twice as many forms to r²SCAN. HSE06 relaxed the lowest of them and further starts, with the charge +1, 0 or −1. Each charge's lowest state was then solved again, in every functional, with a free spin and a search for lower electronic states. A charge counts only if it stays at the defect. Its periodic images are removed by this study's own solution of Komsa and Pasquarello's model, with a Gaussian charge and a fitted dipole between layers of calculated permittivity, lined up at the far atoms. As a check, HSE06 relaxed each state again in a cell of twice the area, without that search. A layer's band edges are calculated apart, in the same functional on a k-mesh, and lined up by the potential at its inner atoms. They are the bulk material's, and lack a thin layer's confinement, though a monolayer's are those of the lone sheet. A crystal's have r²SCAN's shift from spin–orbit coupling, which nothing else has, and a glass's lie in the tails of its bands. No energy has vibrations or temperature.", "known_errors": "Against 10 measured levels of dangling bonds at Si and SiC under SiO₂, HSE06 was 0.58 eV off on average (28% of the gap). That failed our check, as it did no better between like cases than predicting no change. On Si its +1/0 levels were on average 0.31 eV too low (28%), and its 0/−1 levels 0.13 eV too high (12%). On SiC those of a C adatom over a second-layer C, which may not be the measured centre, were 2.01 eV too high (62%). Against 46 measured levels of main-group defects in bulk crystals, placed in the middle of such stacks' channels, HSE06 gave a value for 43, and was 0.13 eV off on average (7% of the gap). That missed our marks, but beat predicting no change between like cases. Against 24 measured levels of transition metals placed likewise, HSE06 was 0.18 eV off on average (13% of the gap). That passed our check. Against 9 measured levels in insulators, which are less surely assigned, HSE06 gave a value for 7, and was 0.54 eV off on average (8% of the insulator's calculated gap), mostly too low. That missed our marks, but beat predicting no change between like cases. Against 36 measured valence offsets at insulators, HSE06 was 0.73 eV off on average (36% of their size), mostly too low. That missed our marks, but beat predicting no change between like cases. HSE06's isotropic hyperfine couplings were a median of 22% from 9 measured ones. That missed our marks, but beat predicting no change between like cases. A 4×4 k-mesh moved r²SCAN's formation energies of seven defects by up to 0.03 eV (about 1%) in a stack on Si that is 12 Å wide, and a Si vacancy's by 0.18 eV (about 5%) in one of 11 Å. The search for forms had one round unless the method says two, and it can miss a lower one, above all in a glass. After one round, a harder search put some charge over 0.1 eV lower in r²SCAN in 18 of 70 random defects, by 0.55 eV on average (19% of those formation energies) and up to 1.3. After two, a third round did so in 8 of 50 others, by 0.47 eV on average (23% of those formation energies) and up to 1.0. A state with fewer than two unpaired electrons had our DFT code's light search for lower electronic states, and its standard one lowered none of 180 such states. In 139 defects, VASP's r²SCAN levels on the same structures differed by 0.02 eV on average (0.8% of the first layer's HSE06 gap).", "notes": ["In charge 0 the atoms ended in different forms in HSE06 and r²SCAN, so part of their difference is one of structure.", "In HSE06's charge 0 the H is no atom or hydride, but still a proton on an anion, and each electron beyond charge +1 lies on the stack's own atoms beside it.", "In HSE06 the valence band of amorphous Al₂O₃ reaches into the gap of amorphous ZrO₂, to 0.39 eV, so a level or a Fermi level under that lies in that band.", "In the cell of twice the area, the stack rearranged far from the defect in charge −1, so that gives no check."], "conventions": "Edges, levels and orbitals count from each functional's own valence edge of amorphous ZrO₂, where that layer comes nearest to the defect. A formation energy has the Fermi level there, and exchanges atoms with H₂ molecules. Atoms keep their numbers in the clean stack. The near atoms' places count from the defect's centre, with z across the layers. Each is at its periodic image nearest that, so a bond may cross the cell's edge. An IAO charge is an atom's charge in our DFT code's intrinsic atomic orbitals. A distortion includes any shift of whole layers against each other, which so small a cell can exaggerate.", "band_edges_eV": {"HSE06": {"amorphous ZrO₂": {"valence": 0.0, "conduction": 5.06}, "amorphous Al₂O₃": {"valence": 0.39, "conduction": 5.83}}, "HISS": {"amorphous ZrO₂": {"valence": 0.0, "conduction": 5.85}, "amorphous Al₂O₃": {"valence": 0.31, "conduction": 6.82}}, "TASK": {"amorphous ZrO₂": {"valence": 0.0, "conduction": 4.67}, "amorphous Al₂O₃": {"valence": 0.49, "conduction": 6.61}}, "r²SCAN": {"amorphous ZrO₂": {"valence": 0.0, "conduction": 3.99}, "amorphous Al₂O₃": {"valence": 0.53, "conduction": 4.9}}}, "lowest held charges as the Fermi level rises through the gap of amorphous ZrO₂": {"HSE06": ["+1", "−1"], "HISS": ["+1", "−1"], "TASK": ["+1", "−1"], "r²SCAN": ["+1", "−1"]}, "charge_transition_levels": [{"charges": "+1/0", "eV": {"HSE06": 4.71, "HISS": 5.33, "TASK": 4.34, "r²SCAN": 4.24}, "against amorphous ZrO₂": {"in the gap": ["HSE06", "HISS", "TASK"], "over the conduction edge": ["r²SCAN"]}, "in_HSE06": {"both_charges_can_be_the_lowest": false, "mass_weighted_distortion_angstrom_root_u": 3.8, "note": "The two charges differ in their bonds, so the distortion and any relaxation energy include that rebonding, which may have a barrier.", "from the edges of amorphous ZrO₂, eV": {"over_valence": 4.71, "under_conduction": 0.35}, "from the edges of amorphous Al₂O₃, eV": {"over_valence": 4.32, "under_conduction": 1.12}, "at the fixed atoms of charge 0": {"vertical_level_eV": 3.37, "relaxation_energy_eV": 1.34}, "eV in a cell of twice the area": 4.79}}, {"charges": "+1/−1", "eV": {"HSE06": 3.56, "HISS": 4.13, "TASK": 3.02, "r²SCAN": 2.76}, "against amorphous ZrO₂": {"in the gap": ["HSE06", "HISS", "TASK", "r²SCAN"]}, "in_HSE06": {"both_charges_can_be_the_lowest": true, "note": "The two charges differ in their bonds, so the distortion and any relaxation energy include that rebonding, which may have a barrier.", "from the edges of amorphous ZrO₂, eV": {"over_valence": 3.56, "under_conduction": 1.5}, "from the edges of amorphous Al₂O₃, eV": {"over_valence": 3.18, "under_conduction": 2.26}}}, {"charges": "0/−1", "eV": {"HSE06": 2.42, "HISS": 2.92, "TASK": 1.7, "r²SCAN": 1.28}, "against amorphous ZrO₂": {"in the gap": ["HSE06", "HISS", "TASK", "r²SCAN"]}, "in_HSE06": {"both_charges_can_be_the_lowest": false, "note": "The two charges differ in their bonds, so the distortion and any relaxation energy include that rebonding, which may have a barrier.", "from the edges of amorphous ZrO₂, eV": {"over_valence": 2.42, "under_conduction": 2.64}, "from the edges of amorphous Al₂O₃, eV": {"over_valence": 2.03, "under_conduction": 3.41}, "at the fixed atoms of charge −1": {"vertical_level_eV": 0.3, "relaxation_energy_eV": 2.12}}}], "U = E(q+1) + E(q−1) − 2E(q), in eV, by q": {"0": {"HSE06": -2.29, "HISS": -2.41, "TASK": -2.64, "r²SCAN": -2.97}}, "charge_states": [{"charge": "+1", "formation_energy_eV": {"HSE06": -2.97, "HISS": -3.55, "r²SCAN": -2.11}, "in_HSE06": {"net_spin_moment_mu_B": 0, "atoms": [{"atom": "H251", "bonds_angstrom": {"O113": 0.964}, "iao_charge": 0.38}, {"atom": "Zr3", "bonds_angstrom": {"O46": 2.07, "O219": 2.076, "O175": 2.103, "O184": 2.132, "O75": 2.221, "O86": 2.307, "O207": 2.312}, "iao_charge": 1.58, "iao_charge_in_the_clean_stack": 1.58}, {"atom": "O199", "bonds_angstrom": {"Zr35": 2.056, "Zr25": 2.199, "Zr20": 2.221}, "bond_angles_degrees": [101.2, 105.0, 145.9], "iao_charge": -0.81, "iao_charge_in_the_clean_stack": -0.86}, {"atom": "Zr7", "bonds_angstrom": {"O249": 2.031, "O84": 2.052, "O207": 2.088, "O102": 2.099, "O114": 2.247, "O193": 2.332, "O52": 2.456}, "iao_charge": 1.56, "iao_charge_in_the_clean_stack": 1.57}, {"atom": "O109", "bonds_angstrom": {"Zr18": 2.003, "Zr30": 2.052, "Al170": 2.079}, "bond_angles_degrees": [95.3, 95.6, 136.5], "iao_charge": -0.78, "iao_charge_in_the_clean_stack": -0.8}, {"atom": "Zr28", "bonds_angstrom": {"O222": 1.979, "O57": 2.009, "O58": 2.046, "O89": 2.062, "O79": 2.117, "O90": 2.514}, "iao_charge": 1.61, "iao_charge_in_the_clean_stack": 1.62}, {"atom": "O184", "bonds_angstrom": {"Zr37": 2.042, "Zr36": 2.118, "Zr3": 2.132}, "bond_angles_degrees": [93.5, 108.2, 135.9], "iao_charge": -0.76, "iao_charge_in_the_clean_stack": -0.79}, {"atom": "Zr36", "bonds_angstrom": {"O47": 2.032, "O51": 2.063, "O89": 2.067, "O175": 2.117, "O184": 2.118, "O75": 2.291}, "iao_charge": 1.61, "iao_charge_in_the_clean_stack": 1.62}], "new_bonds_angstrom": {"Zr9–O237": 2.3, "O109–Al170": 2.08, "O113–H251": 0.96, "O115–Al126": 2.22}, "broken_bonds_angstrom": {"Zr3–O199": 2.84, "Zr7–O109": 3.1, "Zr28–O184": 2.96, "Zr36–O237": 3.0, "Zr38–O46": 3.04, "O86–Al161": 2.8}, "largest_move_of_a_host_atom_angstrom": {"within 5 Å": 0.56, "beyond": 0.55}, "included_correction_for_periodic_images_eV": 0.06, "near_atoms_angstrom": {"H251": [0.1, -0.01, -0.17], "O113": [0.66, -0.23, 0.58], "O173": [-1.83, -0.52, -1.39], "Al121": [1.5, -1.83, 0.18], "O71": [0.96, -0.36, -2.23], "O180": [0.24, -2.39, -0.89], "O236": [-1.92, 0.25, 1.73], "O68": [-0.61, 1.92, -1.64], "Zr18": [1.74, 1.58, 1.3], "Al122": [1.0, 1.39, -2.09], "Al161": [-2.68, -0.38, 0.22], "Al129": [-0.48, -1.4, -2.29], "O204": [2.06, 1.82, -0.76], "Zr11": [-0.92, -1.81, 2.26], "O193": [0.04, 2.4, 2.05], "O61": [1.16, -2.42, 1.81], "O49": [-2.36, -2.11, 0.77], "Zr34": [-1.81, 2.55, 1.34], "O46": [3.45, 0.49, 1.39], "O207": [2.23, 1.67, 3.35], "O109": [2.54, 3.41, 1.18], "O79": [-2.33, -1.4, 3.69], "Al170": [3.16, 3.24, -0.8], "Zr20": [2.12, -2.1, 3.61], "Zr37": [-3.29, 0.4, 3.56], "Zr25": [4.77, -0.94, 0.53], "O199": [3.93, -1.83, 2.35], "O249": [-0.28, 2.06, 4.73], "Zr7": [1.08, 3.32, 3.91], "O86": [-4.96, 0.23, 1.72], "Zr3": [4.38, 0.83, 3.21], "O75": [3.14, -0.44, 4.54], "Zr30": [1.85, 5.33, 1.01], "O102": [0.71, 5.02, 2.74], "O219": [5.29, 2.54, 2.46], "O57": [-1.77, -3.68, 5.0], "O222": [-4.61, -3.15, 3.36], "Zr35": [4.77, -3.71, 2.46], "Zr28": [-3.5, -2.66, 4.92], "O184": [-5.1, -0.28, 4.2], "O52": [2.11, 2.28, 5.88], "O84": [2.81, 4.31, 4.42], "O175": [4.6, 1.6, 5.15], "O114": [0.28, 4.91, 5.28], "O90": [-2.07, -1.66, 6.73], "Zr36": [4.85, -0.3, 6.05], "O89": [-4.57, -1.6, 6.33], "O51": [3.98, -2.06, 6.69], "O58": [-4.49, -4.15, 5.93], "O47": [-5.2, 0.56, 7.63]}}, "change of HSE06's formation energy in a cell of twice the area, eV": -0.09, "higher_forms_without_the_electronic_search": {"r²SCAN": [{"eV_higher": 0.33, "net_spin_moment_mu_B": 0, "new_bonds_angstrom": {"Zr38–O87": 2.82, "O120–Al170": 1.81, "O177–H251": 0.98}, "broken_bonds_angstrom": {"Zr38–O120": 3.14, "Al144–O202": 2.67, "Al170–O177": 2.8}}, {"eV_higher": 0.55, "net_spin_moment_mu_B": 0, "new_bonds_angstrom": {"O109–Al170": 1.98, "O177–H251": 0.98}, "broken_bonds_angstrom": {"Zr7–O109": 3.17}}, {"eV_higher": 0.62, "net_spin_moment_mu_B": 0, "new_bonds_angstrom": {"O177–H251": 0.97}}, {"eV_higher": 0.68, "net_spin_moment_mu_B": 0, "new_bonds_angstrom": {"Zr9–O237": 2.34, "O68–H251": 0.99, "O109–Al170": 2.02, "O115–Al126": 2.17}, "broken_bonds_angstrom": {"Zr7–O109": 3.08, "Zr36–O237": 2.92, "O68–Al143": 2.54, "O86–Al161": 2.63}}]}}, {"charge": "0", "formation_energy_eV": {"HSE06": 1.75, "HISS": 1.78, "r²SCAN": 2.14}, "in_HSE06": {"net_spin_moment_mu_B": 1, "atoms": [{"atom": "H251", "bonds_angstrom": {"O113": 0.965}, "iao_charge": 0.37}, {"atom": "Zr34", "bonds_angstrom": {"O193": 1.997, "O230": 2.046, "O87": 2.121, "O42": 2.259, "O236": 2.34, "O189": 2.381, "O214": 2.534}, "iao_charge": 1.44, "iao_charge_in_the_clean_stack": 1.64}, {"atom": "Zr18", "bonds_angstrom": {"O109": 2.032, "O193": 2.052, "O46": 2.1, "O204": 2.116, "O207": 2.158, "O113": 2.27}, "iao_charge": 1.48, "iao_charge_in_the_clean_stack": 1.62}, {"atom": "Zr3", "bonds_angstrom": {"O219": 2.061, "O46": 2.061, "O175": 2.127, "O184": 2.166, "O75": 2.252, "O207": 2.271, "O86": 2.298}, "iao_charge": 1.59, "iao_charge_in_the_clean_stack": 1.58}, {"atom": "O199", "bonds_angstrom": {"Zr35": 2.05, "Zr20": 2.183, "Zr25": 2.198}, "bond_angles_degrees": [102.3, 106.3, 144.4], "iao_charge": -0.8, "iao_charge_in_the_clean_stack": -0.86}, {"atom": "Zr7", "bonds_angstrom": {"O249": 2.054, "O84": 2.071, "O207": 2.088, "O193": 2.13, "O102": 2.142, "O114": 2.247, "O52": 2.401}, "iao_charge": 1.54, "iao_charge_in_the_clean_stack": 1.57}, {"atom": "O109", "bonds_angstrom": {"Al170": 2.027, "Zr18": 2.032, "Zr30": 2.043}, "bond_angles_degrees": [96.6, 97.5, 133.6], "iao_charge": -0.79, "iao_charge_in_the_clean_stack": -0.8}, {"atom": "Zr28", "bonds_angstrom": {"O222": 1.972, "O57": 2.003, "O58": 2.052, "O89": 2.063, "O79": 2.103, "O90": 2.533}, "iao_charge": 1.6, "iao_charge_in_the_clean_stack": 1.62}], "new_bonds_angstrom": {"Zr9–O237": 2.28, "O109–Al170": 2.03, "O113–H251": 0.97}, "broken_bonds_angstrom": {"Zr3–O199": 2.91, "Zr7–O109": 3.16, "Zr28–O184": 3.03, "Zr36–O237": 3.06, "Zr38–O46": 3.18, "O86–Al161": 2.82}, "largest_move_of_a_host_atom_angstrom": {"within 5 Å": 0.58, "beyond": 0.56}, "hirshfeld_spins": {"Zr34": 0.38, "Zr18": 0.29}, "hyperfine_couplings_MHz": [{"atom": "Zr34", "isotope": "Zr-91", "isotropic": -31.8, "principal_values": [-64.3, -19.4, -11.6]}, {"atom": "Zr18", "isotope": "Zr-91", "isotropic": -13.4, "principal_values": [-34.2, -9.7, 3.8]}, {"atom": "O113", "isotope": "O-17", "isotropic": -23.7, "principal_values": [-31.4, -19.9, -19.6]}, {"atom": "O68", "isotope": "O-17", "isotropic": -18.4, "principal_values": [-24.5, -15.3, -15.3]}], "localised_orbitals": [{"eV": 3.82, "spin": "up", "filling": 1.0, "share_on_the_near_atoms": 0.75, "largest_shares": {"Zr34": 0.3, "Zr18": 0.22, "H251": 0.1, "O193": 0.08}}], "included_correction_for_periodic_images_eV": 0.0, "near_atoms_angstrom": {"H251": [0.0, 0.0, 0.0], "O113": [0.59, -0.35, 0.68], "O173": [-1.84, -0.53, -1.4], "Al121": [1.48, -1.88, 0.18], "O71": [0.97, -0.42, -2.21], "O180": [0.21, -2.42, -0.88], "Zr18": [1.59, 1.59, 1.32], "O236": [-1.94, 0.23, 1.75], "Al122": [1.0, 1.33, -2.06], "O68": [-0.62, 1.92, -1.82], "Al129": [-0.49, -1.42, -2.27], "Al161": [-2.69, -0.38, 0.22], "O204": [2.03, 1.79, -0.74], "Zr11": [-0.91, -1.78, 2.24], "O49": [-2.37, -2.11, 0.77], "O61": [1.17, -2.48, 1.83], "Zr34": [-1.7, 2.52, 1.33], "O189": [-3.07, 1.41, -0.26], "O193": [0.06, 2.57, 2.28], "O46": [3.35, 0.45, 1.4], "O230": [-1.1, 3.85, -0.1], "O207": [2.21, 1.67, 3.38], "O109": [2.52, 3.39, 1.17], "Al170": [3.13, 3.21, -0.75], "O79": [-2.32, -1.4, 3.7], "Zr20": [2.14, -2.1, 3.59], "Zr25": [4.71, -0.93, 0.52], "O87": [-3.08, 2.31, 2.93], "O199": [3.91, -1.87, 2.34], "O249": [-0.28, 2.01, 4.79], "Zr7": [1.09, 3.32, 3.99], "O86": [-5.02, 0.25, 1.68], "O214": [-3.87, 3.7, 0.76], "Zr3": [4.33, 0.89, 3.16], "O42": [-1.9, 4.58, 2.24], "O75": [3.15, -0.45, 4.53], "Zr30": [1.85, 5.32, 1.03], "O102": [0.8, 5.09, 2.82], "O219": [5.3, 2.56, 2.44], "O57": [-1.75, -3.68, 4.99], "O222": [-4.6, -3.15, 3.34], "Zr35": [4.78, -3.72, 2.46], "Zr28": [-3.48, -2.68, 4.9], "O184": [-5.11, -0.24, 4.16], "O52": [2.11, 2.29, 5.9], "O84": [2.84, 4.31, 4.45], "O175": [4.59, 1.61, 5.15], "O90": [-2.05, -1.67, 6.73], "O114": [0.28, 4.92, 5.35], "O89": [-4.55, -1.6, 6.29], "O58": [-4.47, -4.15, 5.92]}}, "change of HSE06's formation energy in a cell of twice the area, eV": -0.01, "higher_forms_without_the_electronic_search": {"HSE06": [{"eV_higher": 0.4, "net_spin_moment_mu_B": 1, "new_bonds_angstrom": {"Zr9–O237": 2.29, "Zr34–H251": 2.45, "O68–H251": 1.04, "O109–Al170": 1.97, "O115–Al126": 2.25}, "broken_bonds_angstrom": {"Zr3–O199": 2.85, "Zr7–O109": 3.1, "Zr28–O184": 2.99, "Zr36–O237": 3.07, "Zr38–O46": 3.05, "O86–Al161": 2.83}}], "r²SCAN": [{"eV_higher": 0.14, "net_spin_moment_mu_B": 1, "new_bonds_angstrom": {"Zr9–O237": 2.3, "Zr18–H251": 2.25, "Zr34–H251": 2.32, "O109–Al170": 2.03}, "broken_bonds_angstrom": {"Zr7–O109": 3.11, "Zr28–O184": 2.87, "Zr36–O237": 2.99, "Zr38–O46": 3.0, "O86–Al161": 2.78}}]}}, {"charge": "−1", "formation_energy_eV": {"HSE06": 4.16, "HISS": 4.71, "r²SCAN": 3.42}, "in_HSE06": {"net_spin_moment_mu_B": 0, "atoms": [{"atom": "H251", "bonds_angstrom": {"Zr34": 1.935, "Zr18": 2.019}, "bond_angles_degrees": [113.9], "iao_charge": -0.25}, {"atom": "Zr3", "bonds_angstrom": {"O46": 2.039, "O219": 2.066, "O175": 2.145, "O184": 2.186, "O75": 2.26, "O207": 2.277, "O86": 2.292}, "iao_charge": 1.59, "iao_charge_in_the_clean_stack": 1.58}, {"atom": "O199", "bonds_angstrom": {"Zr35": 2.058, "Zr20": 2.18, "Zr25": 2.219}, "bond_angles_degrees": [101.1, 105.7, 145.2], "iao_charge": -0.81, "iao_charge_in_the_clean_stack": -0.86}, {"atom": "Zr7", "bonds_angstrom": {"O249": 2.056, "O84": 2.076, "O207": 2.083, "O193": 2.109, "O102": 2.134, "O114": 2.292, "O52": 2.407}, "iao_charge": 1.55, "iao_charge_in_the_clean_stack": 1.57}, {"atom": "O109", "bonds_angstrom": {"Al170": 1.994, "Zr30": 2.018, "Zr18": 2.167}, "bond_angles_degrees": [96.6, 96.6, 135.4], "iao_charge": -0.83, "iao_charge_in_the_clean_stack": -0.8}, {"atom": "Zr28", "bonds_angstrom": {"O222": 1.964, "O57": 1.999, "O89": 2.073, "O58": 2.074, "O79": 2.086, "O90": 2.579}, "iao_charge": 1.6, "iao_charge_in_the_clean_stack": 1.62}, {"atom": "O184", "bonds_angstrom": {"Zr37": 2.038, "Zr36": 2.08, "Zr3": 2.186}, "bond_angles_degrees": [93.9, 110.2, 133.9], "iao_charge": -0.76, "iao_charge_in_the_clean_stack": -0.79}, {"atom": "Zr36", "bonds_angstrom": {"O47": 2.056, "O51": 2.072, "O89": 2.078, "O184": 2.08, "O175": 2.104, "O75": 2.236}, "iao_charge": 1.6, "iao_charge_in_the_clean_stack": 1.62}], "new_bonds_angstrom": {"Zr9–O237": 2.27, "Zr18–H251": 2.02, "Zr34–H251": 1.94, "O109–Al170": 1.99}, "broken_bonds_angstrom": {"Zr3–O199": 2.87, "Zr7–O109": 3.1, "Zr28–O184": 3.01, "Zr36–O237": 3.1, "Zr38–O46": 3.09, "O86–Al161": 2.85}, "largest_move_of_a_host_atom_angstrom": {"within 5 Å": 0.53, "beyond": 0.57}, "localised_orbitals": [{"eV": 0.78, "spin": "both", "filling": 1.0, "share_on_the_near_atoms": 0.83, "largest_shares": {"H251": 0.39, "O113": 0.14, "O68": 0.07, "O193": 0.06}}], "included_correction_for_periodic_images_eV": 0.04, "near_atoms_angstrom": {"O113": [0.63, -0.44, 0.92], "H251": [-0.34, 1.58, 0.31], "Al121": [1.45, -1.85, 0.25], "Zr18": [1.43, 1.43, 1.28], "O173": [-1.88, -0.52, -1.43], "O71": [0.98, -0.48, -2.2], "Al122": [0.95, 1.25, -2.01], "O180": [0.18, -2.44, -0.82], "O236": [-1.97, 0.26, 1.76], "Al129": [-0.51, -1.42, -2.21], "Al161": [-2.67, -0.36, 0.21], "O204": [2.0, 1.75, -0.73], "O68": [-0.65, 1.95, -1.99], "Zr11": [-0.84, -1.72, 2.18], "O49": [-2.37, -2.09, 0.76], "Zr34": [-1.7, 2.52, 1.31], "O61": [1.18, -2.63, 1.87], "O193": [0.03, 2.55, 2.3], "O46": [3.38, 0.51, 1.36], "O207": [2.16, 1.59, 3.36], "O109": [2.44, 3.35, 1.18], "Al170": [3.08, 3.18, -0.7], "O79": [-2.32, -1.39, 3.66], "Zr20": [2.13, -2.15, 3.59], "Zr25": [4.69, -0.92, 0.5], "Zr37": [-3.29, 0.41, 3.56], "O199": [3.9, -1.86, 2.35], "O249": [-0.27, 1.99, 4.8], "Zr7": [1.1, 3.28, 3.97], "O86": [-5.04, 0.25, 1.68], "Zr3": [4.31, 0.87, 3.14], "O75": [3.15, -0.46, 4.55], "Zr30": [1.85, 5.28, 1.05], "O102": [0.79, 5.07, 2.86], "O219": [5.29, 2.56, 2.45], "O57": [-1.74, -3.68, 4.99], "O222": [-4.6, -3.17, 3.33], "Zr35": [4.76, -3.72, 2.44], "Zr28": [-3.46, -2.67, 4.85], "O184": [-5.12, -0.26, 4.14], "O52": [2.12, 2.26, 5.9], "O84": [2.85, 4.28, 4.44], "O175": [4.59, 1.61, 5.13], "O90": [-2.02, -1.67, 6.73], "O114": [0.29, 4.89, 5.38], "Zr36": [4.88, -0.31, 5.96], "O89": [-4.53, -1.61, 6.27], "O51": [4.01, -2.04, 6.7], "O58": [-4.45, -4.15, 5.91], "O47": [-5.2, 0.56, 7.58]}}, "higher_forms_without_the_electronic_search": {"r²SCAN": [{"eV_higher": 0.82, "net_spin_moment_mu_B": 0, "new_bonds_angstrom": {"O60–Al151": 2.23, "O65–Al167": 1.85, "O71–Al121": 2.24, "O115–Al168": 2.11, "Al141–H251": 1.65, "Al142–H251": 1.73}, "broken_bonds_angstrom": {"O65–Al142": 2.6, "Al141–O200": 2.61, "Al147–O183": 2.52}}, {"eV_higher": 0.87, "net_spin_moment_mu_B": 0, "new_bonds_angstrom": {"Zr18–H251": 1.99, "Zr30–H251": 2.02, "O71–Al121": 2.22, "O113–Al122": 2.01, "O115–Al168": 2.13}, "broken_bonds_angstrom": {"Zr11–O113": 3.39}}, {"eV_higher": 1.18, "net_spin_moment_mu_B": 0, "new_bonds_angstrom": {"Zr21–O102": 2.37, "Zr30–H251": 1.92, "Zr32–H251": 1.97, "Zr36–O52": 2.44}, "broken_bonds_angstrom": {"Zr7–O52": 3.56, "Zr7–O114": 3.0, "Zr36–O184": 3.11}}, {"eV_higher": 1.29, "net_spin_moment_mu_B": 0, "new_bonds_angstrom": {"Zr30–H251": 2.07, "O113–Al122": 2.03, "O115–Al168": 2.11}, "broken_bonds_angstrom": {"Zr11–O113": 3.38}}, {"eV_higher": 1.43, "net_spin_moment_mu_B": 0, "new_bonds_angstrom": {"O115–Al168": 2.1, "Al142–H251": 1.86, "Al143–H251": 1.66}}]}}], "charges_tried_and_not_held": {"r²SCAN": {"+2": "the charge or a change of bonds went elsewhere in the stack"}}, "agreement_of_the_functionals": {"formation_energies_of_one_sign": "3 of 3"}, "run_times": ["r²SCAN relaxation in our DFT code, 31 runs (250 to 251 atoms): 46 to 1,088 s each on 16 vCPUs (AMD EPYC, Intel Xeon).", "search of the defect's forms with the learned potential PET-MAD, 2 runs (251 atoms): 370 to 506 s each on 16 vCPUs (AMD EPYC, Intel Xeon).", "r²SCAN single point with a search for lower states in our DFT code, 4 runs (250 to 251 atoms): 138 to 495 s each on 16 vCPUs (AMD EPYC, Intel Xeon).", "r²SCAN rough single points on the proposed forms in our DFT code, 8 runs (251 atoms): 94 to 212 s each on 16 vCPUs (AMD EPYC, Intel Xeon).", "relaxations with a learned potential, and not DFT, 6 runs (251 atoms): 8 to 22 s each on one shared H100.", "r²SCAN relaxation in our DFT code, 3 runs (250 to 251 atoms): 18 to 21 s each on one H100.", "HSE06 relaxation in our DFT code, 5 runs (250 to 251 atoms): 357 to 3,052 s each on 16 vCPUs (AMD EPYC, Intel Xeon).", "HSE06 single point with a search for lower states in our DFT code (250 atoms): 613 s on 32 vCPUs (AMD EPYC).", "HSE06 single point with a search for lower states in our DFT code, 5 runs (251 atoms): 38 to 82 s each on one H100.", "HISS single point with a search for lower states in our DFT code, 3 runs (251 atoms): 53 to 69 s each on one H100.", "HISS single point with a search for lower states in our DFT code (250 atoms): 638 s on 32 vCPUs (AMD EPYC).", "TASK single point with a search for lower states in our DFT code, 3 runs (251 atoms): 14 to 18 s each on one H100.", "TASK single point with a search for lower states in our DFT code (250 atoms): 159 s on 16 vCPUs (AMD EPYC).", "HSE06 relaxation in our DFT code, 4 runs (500 to 501 atoms): 23 to 86 s each on one H100."]}